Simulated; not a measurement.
{"formula": "NbRuSb", "space_group": "F-43m", "property": "quasiparticle band gap", "method": {"name": "G₀W₀ from r²SCAN with the DFT code's correction for the incomplete basis, without phonons or spin–orbit coupling, but for the values that name the coupling", "program": "The DFT code, with the basis correction from", "known_error": "In our tests on 13 compounds of Ru, Pd, Os, Ir or Pt, G₀W₀ from r²SCAN with the basis correction and the self-energy's diagonal alone missed 8 measured band gaps by 0.1 eV on average (by 13% in the median) and by 0.3 at worst, and was too wide in 5 and too narrow in 3. It lay from 0.12 eV below to 0.54 eV above the 5 measured optical gaps, which excitons can lower, and differed from them by 10% in the median. Spin–orbit coupling was included in those tests."}, "notes": ["For the gap with spin–orbit coupling, each band edge is moved as the coupling moves it in r²SCAN."], "structure": {"cell": {"a": 6.162}, "sites": [["Nb", "4a", 0, 0, 0], ["Ru", "4c", 0.25, 0.25, 0.25], ["Sb", "4b", 0.5, 0.5, 0.5]], "relaxed_in": "r²SCAN", "starting_structure": "a calculated one from the Materials Project"}, "values": {"band_gap_eV": 0.65, "gap_type": "indirect", "valence_top_at": "L", "conduction_bottom_at": "X", "least_direct_gap_eV": 1.75, "least_direct_gap_at": "X", "numerical_error_eV": 0.26, "quasiparticle_weight_at_valence_top": 0.75, "quasiparticle_weight_at_conduction_bottom": 0.75, "gap_between_the_same_states_in_r²SCAN_eV": 0.57, "gap_between_the_same_states_with_bare_exchange_eV": null, "band_gap_with_spin_orbit_eV": 0.64, "least_direct_gap_with_spin_orbit_eV": 1.67}, "ground_state": {"method": "r²SCAN", "program": "dft", "energy_above_hull_meV_per_atom": 0, "band_gap_eV": 0.57, "band_gap_with_spin_orbit_eV": 0.55, "magnetic_order": "none"}, "notes_on_the_results": {"notes": ["On 343 k-points, with the screening and the empty bands cut off at 100 eV, G₀W₀'s gap is an unconverged 0.52 eV between the final edge states. Extrapolating the mesh, from 128 and 343 points, changes that by 0.00 eV. The DFT code's own correction for the incomplete basis, taken from two further runs on that finer mesh, one without it and one with it and with the program's own choice of bands and screening cutoff, changes it by +0.13 eV. An edge lies between the mesh's points, where the correction is interpolated. The numerical error is about ±0.26 eV, mostly from the basis. The basis's share of that error isn't measured for this crystal, but is taken as 40% of the correction, and at least 0.25 eV.", "An edge lies at a k-point that only the coarser mesh has, so the gap with bare exchange isn't given.", "The compact d levels of Ru converge very slowly with the basis in GW, so where they form a band edge, the gap rests on the DFT code's correction for that basis, and may be off by a few tenths of an eV. Its accuracy isn't established for Ru, where the error may be larger.", "Spin–orbit coupling changes r²SCAN's gap by under 0.02 eV.", "As is usual, this G₀W₀ takes only the self-energy's diagonal, and linearises the quasiparticle equation. The weights Z are from the runs without the basis correction.", "The DFT code gives the quasiparticle levels and their correction for the basis, and our own scripts extrapolate them in k-points and interpolate them onto a denser mesh of k-points."]}, "run_times": {"this_property": ["G₀W₀@r²SCAN quasiparticle energies with their ground state, 2 runs (3 atoms, 155 bands, 100 eV screening cutoff): 15 s (128 k-points) and 23 s (7×7×7 k-mesh) on 4 vCPUs (AMD EPYC).", "r²SCAN single point with band energies (3 atoms, 7×7×7 k-mesh, bands at 24 k-points): 5 s on 4 vCPUs (AMD EPYC).", "G₀W₀@r²SCAN quasiparticle energies without the basis correction, with their ground state (3 atoms, 7×7×7 k-mesh, 155 bands, 100 eV screening cutoff): 2.6 min on 4 vCPUs (Intel Xeon).", "G₀W₀@r²SCAN quasiparticle energies with the basis correction, with their ground state (3 atoms, 7×7×7 k-mesh, 114 bands, 100 eV screening cutoff): 2.6 min on 4 vCPUs (Intel Xeon).", "r²SCAN+SOC single point with band energies (3 atoms, 6×6×6 k-mesh, with a search for the band edges over many further k-points): 10 s on 4 vCPUs (AMD EPYC).", "Together these used 24 vCPU-minutes."]}}